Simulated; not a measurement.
{"case": "P in place of As at the interface of In₀.₂₅Ga₀.₇₅As on GaAs(001)", "method": "The results below are calculated by density functional theory, and not measured. Each follows the name of its functional. The learned potential PET-MAD relaxed 72 starting structures. From its lowest, r²SCAN in our DFT code (PAW, 500 eV, Gaussian smearing of 0.1 eV) relaxed 6 to 0.02 eV/Å on a shifted 3×3 k-mesh, and gave the listed sites' values on 5×5. The cell keeps the clean superlattice's size. HSE06, also in our DFT code, ran on the whole cell at r²SCAN's structures. Its value is its difference from r²SCAN on 2×2, added to r²SCAN's. Taking that on 2×2 with another shift instead moves the energies and shifts that are given by up to 0.01 eV. Band edges are the bulk crystal's in the same functional, placed in the cell by the potential at its atoms. For the lower density, only each region's lowest site, and any undistorted rival of a distorted one, were relaxed again by r²SCAN in a wider cell, with spin where they had it and values on 3×3. The meshes leave a change of under about 0.03 eV between the densities unresolved. A site has spin only where a moment is given. Nothing has spin–orbit coupling.", "check_against_measurements": "Eight partition energies, of B, P and As between Si or Ge and SiGe and of Be and Zn at junctions on GaAs and InP, were compared with values worked out from measured concentrations, after scaling to the measured alloy where that differed. r²SCAN had the preferred side right in all eight and missed them by 0.05 eV (root mean square), and HSE06 by 0.07 eV, against 0.12 eV for guessing no preference. Arsenic was tested only against Ge, and the values on Si are means over two ordered alloys, of which that with 25% Ge gave P no preference. No measurement tested the segregation energies to the interface itself, the shifts, the offsets, any interstitial, any other dopant or host, or any other sort of junction.", "numerical_checks": "In 13 cases at such junctions, r²SCAN single points in VASP came within 0.02 eV of our DFT code's for one segregation energy each and any shift, and a finer k-mesh moved those by up to 0.02 eV. A longer search found no lower site for that energy. In eight more, with Li, Na, Cu, Br, Tl, Pb, Sc and Cd, r²SCAN in VASP came within 0.03 eV.", "limits": "This is one ordered interface at 0 K, with one dopant atom in each cell. It has no steps, dislocations, vacancies, clusters or second phases, which can dominate a real sample, and nothing tests whether so much of the dopant would dissolve.", "interface": "Calculated figures here are r²SCAN's, unless another method is named. The cell is a coherent (001) superlattice of 28 Å of GaAs and 29 Å of In₀.₂₅Ga₀.₇₅As, in the zinc-blende structure, at r²SCAN's lattice constant of GaAs (a = 5.667 Å). The In₀.₂₅Ga₀.₇₅As is compressed by 2.0% in the plane. The In₀.₂₅Ga₀.₇₅As is an ordered stand-in for the random alloy, in which every As has one In and three Ga neighbours. Its cation planes are alternately half In and pure Ga, and the boundary is taken at the plane of Ga before the first with In. The atoms and the period were relaxed in r²SCAN from the ideal lattice's sites. No intermixed or stepped interface was tried, and there are no dislocations.", "definitions": "The segregation energy is that of the cell with P on the lowest site found at the interface, less that with it on the lowest found in one side's interior, both in place of As. It is negative where the dopant prefers the interface, which reaches from about 4.5 Å under the boundary to 3.7 Å over it. The boundary is the height at which GaAs, below, meets In₀.₂₅Ga₀.₇₅As. The energies in sites count from that lowest site at the interface. Every cell is neutral and has one dopant, so in an interior too the dopants form a sheet. Its carriers can pass to the other side, 1 to 2 nm away, so that reference isn't a bulk crystal's at a set Fermi level. The shift is the rise that the dopant gives to the bands of In₀.₂₅Ga₀.₇₅As against those of GaAs, from the electrostatic potential at each side's deep atoms, followed along its slope to the boundary. Only one of the cell's two interfaces is doped. An offset is the edge of In₀.₂₅Ga₀.₇₅As less that of GaAs. It wasn't tried in place of Ga or In or as an interstitial, where it may lie lower.", "dopant_density_in_1e14_per_cm2": 1.56, "segregation_energy_eV": {"from the interior of GaAs": {"r2SCAN": -0.01, "HSE06": -0.01}, "from the interior of In₀.₂₅Ga₀.₇₅As": {"r2SCAN": 0.0, "HSE06": 0.0}}, "band_offset_shift_eV": {"r2SCAN": 0.0, "HSE06": 0.0}, "lowest_site_at_the_interface": {"relaxed_in": "r2SCAN", "place": "the first atomic layer of In₀.₂₅Ga₀.₇₅As", "sort": "in place of As", "height_over_the_boundary_A": 1.4, "neighbours": "3 Ga at 2.39 Å and 1 In at 2.53 Å", "replaces_atom": 81}, "partition_energy_eV": {"inside In₀.₂₅Ga₀.₇₅As less inside GaAs": {"r2SCAN": -0.01, "HSE06": -0.01}}, "band_offsets_eV": {"r2SCAN": {"clean": {"valence": 0.11, "conduction": -0.23}, "doped": {"valence": 0.11, "conduction": -0.23}}, "HSE06": {"clean": {"valence": 0.12, "conduction": -0.25}, "doped": {"valence": 0.12, "conduction": -0.25}}}, "at_a_lower_density_in_r2SCAN": {"dopant_density_in_1e14_per_cm2": 0.78, "segregation_energy_eV": {"from the interior of GaAs": -0.01, "from the interior of In₀.₂₅Ga₀.₇₅As": 0.0}, "band_offset_shift_eV": 0.0, "neighbours_at_the_interface": "3 Ga at 2.38 Å and 1 In at 2.53 Å"}, "sites": [{"relaxed_in": "r2SCAN", "place": "the interior of GaAs", "sort": "in place of As", "height_over_the_boundary_A": -15.6, "neighbours": "4 Ga at 2.39 Å", "replaces_atom": 33, "counts_as_the_interface": false, "energy_eV": {"r2SCAN": 0.01, "HSE06": 0.01}}, {"relaxed_in": "r2SCAN", "place": "the eighth atomic layer of GaAs", "sort": "in place of As", "height_over_the_boundary_A": -9.9, "neighbours": "4 Ga at 2.39 Å", "replaces_atom": 49, "counts_as_the_interface": false, "energy_eV": {"r2SCAN": 0.01}}, {"relaxed_in": "r2SCAN", "place": "the fourth atomic layer of GaAs", "sort": "in place of As", "height_over_the_boundary_A": -4.3, "neighbours": "4 Ga at 2.39 Å", "replaces_atom": 65, "counts_as_the_interface": true, "energy_eV": {"r2SCAN": 0.01, "HSE06": 0.01}, "band_offset_shift_eV": {"r2SCAN": 0.0, "HSE06": 0.0}}, {"relaxed_in": "r2SCAN", "place": "the second atomic layer of GaAs", "sort": "in place of As", "height_over_the_boundary_A": -1.4, "neighbours": "4 Ga at 2.38 to 2.40 Å", "replaces_atom": 73, "counts_as_the_interface": true, "energy_eV": {"r2SCAN": 0.01}, "band_offset_shift_eV": {"r2SCAN": 0.0}}, {"relaxed_in": "r2SCAN", "place": "the first atomic layer of In₀.₂₅Ga₀.₇₅As", "sort": "in place of As", "height_over_the_boundary_A": 1.4, "neighbours": "3 Ga at 2.39 Å and 1 In at 2.53 Å", "replaces_atom": 81, "counts_as_the_interface": true, "energy_eV": {"r2SCAN": 0.0, "HSE06": 0.0}, "band_offset_shift_eV": {"r2SCAN": 0.0, "HSE06": 0.0}}, {"relaxed_in": "r2SCAN", "place": "the interior of In₀.₂₅Ga₀.₇₅As", "sort": "in place of As", "height_over_the_boundary_A": 13.2, "neighbours": "3 Ga at 2.39 Å and 1 In at 2.52 Å", "replaces_atom": 113, "counts_as_the_interface": false, "energy_eV": {"r2SCAN": 0.0, "HSE06": 0.0}}], "change_in_an_electrons_potential_energy": {"about": "In r²SCAN, with the dopant on that lowest site: the median over the other atoms in slices of 4 Å, against the deep atoms of GaAs.", "height_over_the_boundary_A": [-26, -22, -18, -14, -10, -6, -2, 1, 6, 10, 14, 18, 22, 26, 29], "eV": [0.0, 0.0, 0.0, 0.0, 0.0, 0.0, 0.0, 0.0, 0.0, 0.0, 0.0, 0.0, 0.0, 0.0, 0.0]}, "structures": {"about": "Cartesian positions in Å, both relaxed in r²SCAN. The doped one has the lowest site at the interface, and began from PET-MAD's relaxed structure. Atoms count from 1.", "cell": [[8.0147, 0.0, 0.0], [0.0, 8.0147, 0.0], [0.0, 0.0, 57.7388]], "boundary_z": 27.62, "clean": ["As 4.007 2.028 0.699", "As -0.001 6.035 0.699", "As 4.007 5.987 0.699", "As -0.001 1.980 0.699", "Ga -0.001 0.000 2.137", "Ga 4.007 4.008 2.137", "Ga 4.007 0.000 2.095", "Ga -0.001 4.007 2.095", "As 2.012 0.000 3.533", "As 6.020 4.007 3.533", "As 6.001 0.000 3.533", "As 1.994 4.007 3.533", "Ga 2.003 2.004 4.950", "Ga 6.010 6.011 4.950", "Ga 2.003 6.011 4.950", "Ga 6.011 2.004 4.950", "As 4.007 2.006 6.367", "As 0.000 6.014 6.367", "As 4.007 6.008 6.367", "As 0.000 2.001 6.367", "Ga 0.000 0.000 7.786", "Ga 4.007 4.007 7.786", "Ga 4.007 0.000 7.781", "Ga -0.001 4.007 7.781", "As 2.004 0.000 9.200", "As 6.011 4.007 9.201", "As 6.010 0.000 9.201", "As 2.002 4.007 9.201", "Ga 2.003 2.003 10.618", "Ga 6.010 6.011 10.617", "Ga 2.003 6.011 10.617", "Ga 6.011 2.004 10.618", "As 4.007 2.003 12.034", "As 0.000 6.011 12.034", "As 4.007 6.010 12.034", "As 0.000 2.003 12.034", "Ga 0.000 0.000 13.451", "Ga 4.007 4.007 13.451", "Ga 4.007 -0.001 13.451", "Ga 0.000 4.007 13.451", "As 2.003 -0.001 14.868", "As 6.010 4.007 14.868", "As 6.011 0.000 14.868", "As 2.004 4.007 14.868", "Ga 2.003 2.003 16.285", "Ga 6.011 6.011 16.285", "Ga 2.003 6.010 16.285", "Ga 6.011 2.003 16.285", "As 4.007 2.002 17.702", "As 0.000 6.009 17.702", "As 4.007 6.011 17.702", "As 0.000 2.004 17.702", "Ga 0.000 -0.001 19.116", "Ga 4.007 4.007 19.117", "Ga 4.007 -0.001 19.121", "Ga 0.000 4.006 19.121", "As 2.001 -0.001 20.536", "As 6.008 4.007 20.536", "As 6.013 -0.001 20.536", "As 2.006 4.006 20.536", "Ga 2.003 2.003 21.953", "Ga 6.011 6.010 21.953", "Ga 2.003 6.010 21.952", "Ga 6.010 2.003 21.953", "As 4.007 1.994 23.369", "As -0.001 6.001 23.369", "As 4.007 6.020 23.369", "As -0.001 2.012 23.369", "Ga -0.001 -0.001 24.765", "Ga 4.007 4.007 24.765", "Ga 4.006 0.000 24.808", "Ga -0.001 4.007 24.808", "As 1.979 0.000 26.203", "As 5.986 4.007 26.203", "As 6.034 -0.001 26.203", "As 2.027 4.007 26.203", "Ga 2.003 2.003 27.622", "Ga 6.010 6.011 27.622", "Ga 2.002 6.011 27.622", "Ga 6.010 2.003 27.622", "As 4.006 1.900 29.031", "As -0.001 5.907 29.031", "As 4.006 6.116 29.031", "As -0.001 2.108 29.031", "In -0.002 0.000 30.529", "In 4.005 4.008 30.529", "Ga 4.006 0.001 30.583", "Ga -0.002 4.008 30.583", "As 2.067 0.001 32.084", "As 6.074 4.008 32.084", "As 5.945 0.001 32.084", "As 1.937 4.008 32.084", "Ga 2.002 2.005 33.498", "Ga 6.009 6.012 33.498", "Ga 2.002 6.012 33.497", "Ga 6.009 2.004 33.498", "As 4.006 1.923 34.911", "As -0.002 5.930 34.911", "As 4.005 6.093 34.911", "As -0.002 2.086 34.911", "In -0.001 0.001 36.434", "In 4.006 4.009 36.435", "Ga 4.006 0.001 36.441", "Ga -0.002 4.008 36.442", "As 2.079 0.001 37.966", "As 6.086 4.008 37.966", "As 5.934 0.001 37.965", "As 1.926 4.008 37.966", "Ga 2.003 2.005 39.379", "Ga 6.010 6.012 39.380", "Ga 2.002 6.012 39.379", "Ga 6.010 2.004 39.379", "As 4.006 1.927 40.793", "As -0.001 5.934 40.793", "As 4.006 6.090 40.793", "As -0.001 2.083 40.793", "In 0.000 0.001 42.320", "In 4.008 4.008 42.320", "Ga 4.007 0.001 42.320", "Ga 0.000 4.008 42.320", "As 2.081 0.001 43.848", "As 6.089 4.008 43.848", "As 5.933 0.001 43.847", "As 1.925 4.008 43.847", "Ga 2.003 2.005 45.261", "Ga 6.011 6.012 45.262", "Ga 2.003 6.012 45.261", "Ga 6.010 2.004 45.261", "As 4.007 1.928 46.675", "As 0.000 5.936 46.675", "As 4.007 6.088 46.675", "As 0.000 2.080 46.675", "In 0.000 0.001 48.206", "In 4.008 4.008 48.207", "Ga 4.007 0.001 48.199", "Ga 0.000 4.008 48.199", "As 2.085 0.001 49.730", "As 6.093 4.008 49.730", "As 5.930 0.000 49.729", "As 1.923 4.008 49.730", "Ga 2.004 2.004 51.143", "Ga 6.011 6.012 51.143", "Ga 2.004 6.011 51.143", "Ga 6.011 2.004 51.143", "As 4.007 1.939 52.557", "As 0.000 5.947 52.557", "As 4.007 6.076 52.557", "As 0.000 2.068 52.557", "In 0.000 0.000 54.111", "In 4.007 4.007 54.112", "Ga 4.007 0.000 54.058", "Ga 0.000 4.007 54.058", "As 2.108 0.000 55.610", "As 6.115 4.007 55.610", "As 5.906 0.000 55.609", "As 1.899 4.008 55.610", "Ga 2.003 2.004 57.019", "Ga 6.011 6.011 57.019", "Ga 2.003 6.011 57.019", "Ga 6.010 2.004 57.019"], "doped": ["As 4.004 2.045 0.684", "As -0.003 6.052 0.684", "As 4.004 6.005 0.684", "As -0.003 1.997 0.684", "Ga -0.003 0.017 2.124", "Ga 4.004 4.025 2.124", "Ga 4.004 0.017 2.080", "Ga -0.003 4.025 2.080", "As 2.010 0.017 3.520", "As 6.017 4.024 3.520", "As 5.998 0.017 3.520", "As 1.991 4.024 3.520", "Ga 2.000 2.021 4.939", "Ga 6.008 6.028 4.939", "Ga 2.000 6.028 4.939", "Ga 6.008 2.021 4.939", "As 4.004 2.023 6.357", "As -0.003 6.030 6.357", "As 4.004 6.025 6.357", "As -0.003 2.018 6.357", "Ga -0.003 0.016 7.777", "Ga 4.004 4.024 7.777", "Ga 4.004 0.016 7.773", "Ga -0.003 4.024 7.772", "As 2.001 0.016 9.193", "As 6.009 4.024 9.193", "As 6.007 0.016 9.193", "As 1.999 4.024 9.193", "Ga 2.000 2.020 10.611", "Ga 6.008 6.027 10.612", "Ga 2.000 6.027 10.612", "Ga 6.008 2.020 10.611", "As 4.004 2.020 12.029", "As -0.003 6.027 12.030", "As 4.004 6.027 12.029", "As -0.003 2.019 12.029", "Ga -0.003 0.016 13.448", "Ga 4.004 4.023 13.447", "Ga 4.004 0.016 13.447", "Ga -0.003 4.023 13.448", "As 2.001 0.016 14.866", "As 6.007 4.022 14.866", "As 6.007 0.016 14.866", "As 2.001 4.022 14.866", "Ga 2.001 2.019 16.285", "Ga 6.007 6.026 16.283", "Ga 2.001 6.026 16.283", "Ga 6.006 2.019 16.285", "As 4.004 2.017 17.706", "As -0.003 6.025 17.700", "As 4.004 6.027 17.702", "As -0.004 2.019 17.701", "Ga -0.004 0.014 19.116", "Ga 4.004 4.024 19.120", "Ga 4.004 0.012 19.125", "Ga -0.004 4.022 19.121", "As 1.995 0.012 20.539", "As 6.007 4.024 20.539", "As 6.012 0.012 20.539", "As 2.001 4.024 20.538", "Ga 2.000 2.018 21.952", "Ga 6.013 6.025 21.961", "Ga 1.995 6.025 21.961", "Ga 6.008 2.018 21.952", "As 4.004 2.009 23.367", "As -0.003 6.015 23.393", "As 4.004 6.034 23.370", "As -0.003 2.028 23.370", "Ga -0.003 0.027 24.780", "Ga 4.005 4.021 24.763", "Ga 4.004 0.015 24.805", "Ga -0.003 4.009 24.825", "As 1.986 0.021 26.210", "As 5.975 4.010 26.212", "As 6.023 0.022 26.210", "As 2.034 4.010 26.212", "Ga 2.047 2.013 27.650", "Ga 6.006 6.024 27.611", "Ga 2.002 6.024 27.611", "Ga 5.963 2.013 27.650", "P 4.005 1.918 29.015", "As -0.003 5.924 29.017", "As 4.004 6.132 29.018", "As -0.002 2.124 29.015", "In -0.002 0.019 30.513", "In 4.005 3.984 30.473", "Ga 4.005 0.064 30.518", "Ga -0.003 4.022 30.563", "As 2.079 0.030 32.045", "As 6.063 4.020 32.047", "As 5.931 0.030 32.044", "As 1.947 4.020 32.047", "Ga 2.002 2.024 33.469", "Ga 5.995 6.034 33.452", "Ga 2.015 6.033 33.452", "Ga 6.008 2.024 33.469", "As 4.005 1.943 34.883", "As -0.002 5.950 34.856", "As 4.005 6.112 34.881", "As -0.002 2.104 34.880", "In -0.002 0.012 36.395", "In 4.006 4.028 36.405", "Ga 4.005 0.021 36.412", "Ga -0.002 4.033 36.401", "As 2.075 0.019 37.932", "As 6.088 4.030 37.932", "As 5.936 0.019 37.932", "As 1.923 4.030 37.932", "Ga 1.999 2.024 39.345", "Ga 6.010 6.032 39.349", "Ga 2.001 6.032 39.349", "Ga 6.012 2.024 39.345", "As 4.006 1.946 40.758", "As -0.002 5.953 40.764", "As 4.006 6.109 40.763", "As -0.002 2.102 40.763", "In -0.002 0.020 42.292", "In 4.006 4.026 42.290", "Ga 4.005 0.021 42.289", "Ga -0.002 4.027 42.292", "As 2.080 0.020 43.819", "As 6.086 4.027 43.820", "As 5.931 0.020 43.819", "As 1.925 4.027 43.820", "Ga 2.002 2.023 45.235", "Ga 6.008 6.031 45.234", "Ga 2.002 6.031 45.234", "Ga 6.009 2.023 45.235", "As 4.005 1.947 46.650", "As -0.002 5.955 46.649", "As 4.005 6.106 46.650", "As -0.002 2.099 46.650", "In -0.003 0.019 48.182", "In 4.005 4.027 48.182", "Ga 4.005 0.019 48.175", "Ga -0.002 4.027 48.174", "As 2.082 0.019 49.707", "As 6.090 4.026 49.707", "As 5.927 0.019 49.707", "As 1.920 4.026 49.707", "Ga 2.001 2.022 51.121", "Ga 6.008 6.030 51.121", "Ga 2.001 6.030 51.121", "Ga 6.008 2.023 51.121", "As 4.005 1.958 52.536", "As -0.003 5.965 52.536", "As 4.005 6.094 52.536", "As -0.003 2.086 52.536", "In -0.003 0.018 54.093", "In 4.004 4.026 54.093", "Ga 4.004 0.018 54.038", "Ga -0.003 4.026 54.038", "As 2.105 0.018 55.592", "As 6.113 4.025 55.592", "As 5.903 0.018 55.592", "As 1.896 4.025 55.592", "Ga 2.001 2.021 57.002", "Ga 6.008 6.029 57.002", "Ga 2.001 6.029 57.002", "Ga 6.008 2.022 57.002"]}, "run_times": ["r²SCAN relaxation in our DFT code, 7 runs (160 atoms): 259 to 493 s each on 16 vCPUs (AMD EPYC).", "search of the dopant's sites with the learned potential PET-MAD (160 atoms): 140 s on 16 vCPUs (AMD EPYC).", "r²SCAN single point in our DFT code, 11 runs (160 to 320 atoms): 218 to 566 s each on 32 vCPUs (AMD EPYC).", "HSE06 single point in our DFT code, 10 runs (160 atoms): 175 to 278 s each on 32 vCPUs (AMD EPYC).", "r²SCAN single point in our DFT code, 10 runs (160 atoms): 93 to 145 s each on 16 vCPUs (AMD EPYC).", "r²SCAN relaxation in our DFT code, 4 runs (320 atoms): 176 to 408 s each on 32 vCPUs (AMD EPYC).", "r²SCAN band edges of a bulk crystal in our DFT code, 4 runs (2 to 8 atoms): 2 to 16 s each on 16 vCPUs (AMD EPYC).", "HSE06 band edges of a bulk crystal in our DFT code, 2 runs (2 to 8 atoms): 8 to 35 s each on 16 vCPUs (AMD EPYC)."]}